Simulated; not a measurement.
{"formula": "TiMn5Co6", "space_group": "Immm", "property": "orbital make-up of the electronic states", "method": {"name": "r²SCAN, with Löwdin's projections of the states", "program": "our DFT code", "known_error": "In our tests on 61 crystals, our DFT code and VASP agreed within 0.05 eV on a centre and 1 point on a share nine times in ten, but another choice of orbitals often changes a share by 10 to 60% of itself, and typically moves a centre by 0.1 eV, or by 0.3 for an early metal's d and 0.7 for a metal's p."}, "notes": ["Our DFT code projects the states on free atoms' orbitals, made orthogonal by Löwdin's method, and our own script averages over energy, so counts and shares are approximate.", "A shell's centre is the mean energy of the middle 80% of its filled states, over all its element's atoms, and its marks are the means around their 10% and 90% points. Its count includes its share of the bonds, so a formally empty shell has one too.", "Energies are from the Fermi level, and states are counted down to −12 eV, or −17 for Ti 3d. A shell may have gaps between its marks, so its centre is a mean and needn't be a level. Weight in a distant band can pull a mark far out, and the centre too.", "Densities of states are of both spins, and are converged to about 5%, except beside narrow peaks and in dips. Those at the Fermi level are averaged over about 0.1 eV, so beside a steep edge they take in its tail.", "The rest of the states lies in shells that aren't named, such as most elements' outer s, or in no orbital, as between the atoms. Most metals' empty p shells aren't projected on, so their neighbours' counts and shares take in part of that weight.", "The remaining notes are on the crystal's structure and ground state.", "r²SCAN puts the magnetic metals Cr, Fe and Co too low in energy beside many of their compounds, so one that has been made can seem unstable, most of all where that element is among its competing phases.", "r²SCAN can give a metal moments that are too large, or that the real one lacks, and can choose the wrong order.", "r²SCAN's large moments on Mn made several metals' volumes over 5% too large in our tests."], "values": {"filled_shells": {"Ti 3d": {"electrons_per_atom": 3.0, "centre_eV": -2.31, "lower_mark_eV": -4.1, "upper_mark_eV": -0.9}, "Mn 3d": {"electrons_per_atom": 5.8, "centre_eV": -2.09, "lower_mark_eV": -4.1, "upper_mark_eV": -0.6}, "Co 3d": {"electrons_per_atom": 7.9, "centre_eV": -1.84, "lower_mark_eV": -3.7, "upper_mark_eV": -0.7}}, "states_at_the_fermi_level_per_eV_per_atom": 0.6, "mean_states_per_eV_per_atom_in_ranges_from_the_fermi_level": {"−1.5 to 0 eV": 2.07, "−0.3 to 0 eV": 0.69, "0 to 0.3 eV": 0.45, "0 to 1.5 eV": 0.32}, "shares_at_the_fermi_level_percent": {"Co 3d": 43, "Mn 3d": 40, "Ti 3d": 2, "the rest": 15}, "states_at_the_fermi_level_per_eV_per_atom_of_its_element": {"Ti 3d": 0.14, "Mn 3d": 0.58, "Co 3d": 0.51}}, "structure": {"cell": {"a": 4.054, "b": 5.736, "c": 12.165}, "sites": [["Ti", "2a", 0, 0, 0], ["Mn", "2d", 0.5, 0, 0.5], ["Mn", "4i", 0, 0, 0.3336], ["Mn", "4j", 0.5, 0, 0.1676], ["Co", "4h", 0, 0.2489, 0.5], ["Co", "8l", 0, 0.2507, 0.1673]], "relaxed_in": "r²SCAN", "starting_structure": "a calculated one from the Alexandria database"}, "ground_state": {"method": "r²SCAN", "program": "our DFT code", "energy_above_hull_meV_per_atom": 32, "magnetic_order": "ferrimagnetic"}, "notes_on_the_results": {"notes": ["Within 1.5 eV of the Fermi level the density of states, per eV and atom and averaged over about 0.1 eV, is highest (3.25) at −0.90 eV. It stays above half of that from −1.73 to −0.63 eV, which reaches beyond those 1.5 eV. Within 1.5 eV of the Fermi level it is lowest (0.25) at +0.70 eV."]}, "run_times": {"this_property": ["Our DFT code, r²SCAN single point with density of states (12 atoms, 9×9×9 k-mesh, 17×17×17 k-mesh for the density of states, spin-polarised): 5.4 min on 16 vCPUs (Intel Xeon)."]}}